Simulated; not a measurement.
{"formula": "SrAg3Ni4O12", "space_group": "Im-3", "property": "magnetic ordering temperature, exchange couplings and magnons", "method": {"name": "r²SCAN linear response, with a classical Monte Carlo", "program": "The DFT code and UppASD 6.0.2"}, "notes": ["The spins are turned slightly, with all the electrons free to relax, and the energy is mapped on E = −Σ J e·e over pairs of unit vectors, so a positive J favours parallel spins.", "The response leaves out the U with which the crystal was relaxed.", "The Curie–Weiss temperature is much rougher than an ordering temperature, and can have the wrong sign where couplings compete.", "A coupling's neighbours are the number of such pairs that an atom of its first site has, on average.", "The remaining notes are on the crystal's structure and ground state.", "r²SCAN+U can choose the wrong magnetic order, or give one to a crystal that really has none."], "caution": "Some of these results are doubtful; see the notes after them.", "values": {"curie_temperature_K": 470, "mean_field_temperature_K": 664, "curie_weiss_temperature_K": 664, "model_keeps_the_order": true, "magnon_bandwidth_meV": 971, "spin_wave_stiffness_meV_Å2": 936, "exchange_stiffness_pJ_per_m": 5.5, "mean_spins_with_what_they_induce_μB": {"Ni": 0.75}, "chief_couplings": [{"pair": "Ni–Ni", "distance_Å": 3.7, "neighbours": 6, "J_meV": 30.1}, {"pair": "Ni–Ni", "distance_Å": 5.24, "neighbours": 12, "J_meV": -1.5}, {"pair": "Ni–Ni", "distance_Å": 7.41, "neighbours": 6, "J_meV": 1.4}]}, "structure": {"cell": {"a": 7.407}, "sites": [["Ag", "6b", 0, 0.5, 0.5], ["Sr", "2a", 0, 0, 0], ["Ni", "8c", 0.25, 0.25, 0.25], ["O", "24g", 0, 0.1856, 0.3025]], "relaxed_in": "r²SCAN+U (U = 2.4 eV on Ni)", "starting_structure": "a calculated one from the Open Quantum Materials Database"}, "ground_state": {"method": "r²SCAN+U", "program": "dft", "energy_above_hull_meV_per_atom": 54, "magnetic_order": "ferromagnetic"}, "notes_on_the_results": {"notes": ["An oxide or a halide without a gap is often a false metal, whose couplings can be far from the real crystal's.", "In this calculation it is a metal.", "All of one atom's couplings add up to: Ni +172 meV. The model fades them out between 12 and 24 Å, and each sum is of the faded ones, though the chief couplings are given whole.", "In the model this order is stable against every small turn, so no spiral, canting or other order lies lower.", "Moments this small change their size as they turn, which the model leaves out, so the temperatures may be wrong by a factor of two or more.", "The magnons are from linear spin-wave theory without anisotropy. The higher magnons would be broadened by the electrons' spin flips. The model holds these small moments at a fixed size, so its magnons may be far off.", "The response is on a k-mesh of 512 points, with a smearing of 0.1 eV.", "A metal's distant couplings converge slowly. In our test on 142 metals of up to 16 atoms, by the force theorem, a k-mesh 1.5 times as fine, with the couplings faded out by 36 Å, changed the mean-field temperature by a median 1%. It changed those stiffnesses and magnon speeds that we would give as values by a median 3%, and one in ten by over 14%, and it reversed the order's stability against small turns in 9 of the metals.", "The remaining notes are on the crystal's structure and ground state.", "The crystal comes out as a metal with its U, which suits insulators: a U favours moments, and an order of charges or orbitals that would open a gap can be missed."]}, "run_times": {"this_property": ["r²SCAN single point (20 atoms, 5×5×5 k-mesh, spin-polarised, light settings): 10 s on 4 vCPUs (AMD EPYC).", "r²SCAN single point with exchange couplings (20 atoms, 8×8×8 k-mesh, spin-polarised): 9.0 min on 8 vCPUs (Intel Xeon).", "UppASD, classical Heisenberg Monte Carlo temperature scan with the model's ground state and spin waves (4 spins and 2,280 couplings per cell, supercells of some thousands of spins): 4.9 min on 2 vCPUs (AMD EPYC).", "Together these used 82 vCPU-minutes."]}}